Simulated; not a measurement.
{"property": "binding energies and charge levels of a defect pair", "host": "SiGe, ordered as zinc blende (the real alloy is random)", "formula": "SiGe", "space_group": "F-43m", "defect": "Sb on a site of Si next to a vacancy of Si", "symbol": "Sb_Si–v_Si", "method": "The defects' values and the gaps are calculated by DFT, and not measured. The main ones are the hybrid HSE06's, with r²SCAN's beside them where those were obtained. The program is the DFT code (and for some runs version 0.2.0), a plane-wave PAW code, at 420 eV, with one mean-value k-point in each supercell. In every functional the cell is held at r²SCAN's lattice, and the host's sites and the distances between them are r²SCAN's. At each charge r²SCAN relaxed many starts in the small cell (sites, bonds made or broken, spins and random moves), and the best of those in the main cell. HSE06 then relaxed the best few at the charges that might be stable, with further starts where a carrier might settle on one atom. In the main cell the lowest states' energies add r²SCAN's change from that k-point to a 2×2×2 mesh. Charged cells have Kumagai and Oba's correction (Phys. Rev. B 89, 195205), by our own code, with the static permittivity. Band edges are the perfect crystal's in the same functional, a hybrid's from a coarse mesh plus r²SCAN's change to a fine one, and they aren't shifted to the measured gap. As a check of the size, r²SCAN's lowest structures were relaxed again in the large cell. There is no spin–orbit coupling, dispersion term or vibrational energy. Each run's spin is collinear and fixed. Open shells with no net spin were tried only on dangling bonds in a covalent crystal, or where some moments had turned over by themselves. Holes on separate anions were mostly tried only with parallel spins, so their net spin is undecided.", "known_error": "Against 60 measured levels of pairs, most of them in Si and none a deep one in an oxide, this method's HSE06 missed by 0.09 eV on average and by at most 0.42, so close levels or spins may be in the wrong order, and 14 of the 60 came out metastable or at or beyond a band's edge. Against 18 measured binding energies HSE06 missed by 0.21 eV on average and by at most 0.74, nearly always binding too strongly. Other functionals' values weren't checked against measurements. Levels in wide-gap oxides and nitrides are probably less sure, since they move with the share of exact exchange. The large cell moved about 95% of r²SCAN's levels and bindings by 0.09 eV or less, though it tends to move a layered host's further. Searching 61 defects again, with three times the random moves, found a lower state in HSE06 for 5 of them, by 0.2 to 0.5 eV, and at 7 of 183 stable charges.", "definitions": "The two parts are nearest neighbours of their kinds of site, and an interstitial lies beside its partner or on an atom beside it. A binding energy is the separate parts' energy less the pair's, so it's positive where they attract. At a fixed charge the parts share it in the cheapest way that their counted states allow, which may leave a hole (h⁺) or an electron (e⁻) to the crystal. At a given Fermi level each has its own stable charge, and electrons come and go at that level. A neutral defect is the lowest of its neutral state and its charged ones with their carriers given to the crystal, at the band's edge or self-trapped. Each charge has the lowest sites, shape and spin that were found for it, so a level may join states on unlike sites. Levels are thermodynamic. Stable charges, structures and unlabelled values are HSE06's. A level at or just beyond an edge is of a localised state, and may lie inside the real gap, above all where HSE06's is too narrow. Another functional's values are for the same charges, from its own valence band, and may lie outside its own gap. They're left out where no such state was obtained in it, or its lowest isn't counted. A state isn't counted if a carrier has over 30% of its weight spread on the far half of the atoms, so shallow, hydrogen-like levels are missing, and such a donor or acceptor shows as charged across the gap. Nor is one in which the host breaks down at an extreme charge, by joining its anions with more holes than the parts bring or by further atoms leaving their sites, though most that have a milder charge's shape do count, as do most pairs with v_O at +2. Such states weren't searched in full. A state's energy is its cell's less the perfect cell's, with its electrons exchanged at the valence band's top and no reservoir for its atoms. Its nearest atoms are in Å from its middle. An atom's moment is the spin in its share of the cell, which can be a neighbour's dangling bond's. A small v is a vacancy.", "notes_with_values_in_HSE06_unless_they_name_another_method": ["Some of these results are doubtful; see the notes after them."], "band_gap_eV": {"HSE06": 1.1, "r2SCAN": 0.77}, "binding_energies": {"at_fixed_charge": [{"reaction": "Sb_Si(+1) + v_Si(0) → Sb_Si–v_Si(+1)", "binding_eV": {"HSE06": 0.39, "r2SCAN": 0.39, "r2SCAN_in_the_large_cell": 0.36}}, {"reaction": "Sb_Si(+1) + v_Si(-1) → Sb_Si–v_Si(0)", "binding_eV": {"HSE06": 0.49}}, {"reaction": "Sb_Si(+1) + v_Si(-2) → Sb_Si–v_Si(-1)", "doubt": "Undecided, since in HSE06 it would move by +0.5 eV with the rearranged states that aren't counted.", "binding_eV": {"HSE06": 0.84, "r2SCAN": 0.83, "r2SCAN_in_the_large_cell": 0.82}}, {"reaction": "Sb_Si(+1) + v_Si(-3) → Sb_Si–v_Si(-2)", "binding_eV": {"HSE06": 1.1, "r2SCAN": 1.08}}], "by_fermi_level_in_HSE06": [{"fermi_level": "the valence band's top", "reaction": "Sb_Si(+1) + v_Si(+1) + e⁻ → Sb_Si–v_Si(+1)", "binding_eV": {"HSE06": 0.25}}, {"fermi_level": "mid-gap", "reaction": "Sb_Si(+1) + v_Si(-1) + e⁻ → Sb_Si–v_Si(-1)", "doubt": "Undecided, since in HSE06 it would move by +0.5 eV with the rearranged states that aren't counted.", "binding_eV": {"HSE06": 0.53}}, {"fermi_level": "the conduction band's bottom", "reaction": "Sb_Si(+1) + v_Si(-3) → Sb_Si–v_Si(-2)", "doubt": "Undecided, since in HSE06 it would move by +0.7 eV with the rearranged states that aren't counted.", "binding_eV": {"HSE06": 1.1}}], "between_neutral_defects_in_HSE06": {"binding_eV": {"HSE06": 1.22}, "with_their_carriers_in_the_crystal": ["Sb_Si(+1)"]}}, "stable_charges_in_HSE06": [1, 0, -1, -2], "charge_transition_levels": [{"transition": "(+1/0)", "above_valence_band_eV": {"HSE06": 0.26}, "below_conduction_band_in_HSE06_eV": 0.83}, {"transition": "(0/-1)", "above_valence_band_eV": {"HSE06": 0.52}, "below_conduction_band_in_HSE06_eV": 0.58}, {"transition": "(-1/-2)", "above_valence_band_eV": {"HSE06": 0.77, "r2SCAN": 0.6}, "below_conduction_band_in_HSE06_eV": 0.32}], "parts_alone": {"Sb_Si": {"stable_charges_in_HSE06": [1], "charge_transition_levels": []}, "v_Si": {"stable_charges_in_HSE06": [1, 0, -1, -2, -3], "charge_transition_levels": [{"transition": "(+1/0)", "above_valence_band_eV": {"HSE06": 0.14, "r2SCAN": 0.04, "r2SCAN_in_the_large_cell": 0.07}, "below_conduction_band_in_HSE06_eV": 0.96}, {"transition": "(0/-1)", "above_valence_band_eV": {"HSE06": 0.37, "r2SCAN": 0.22, "r2SCAN_in_the_large_cell": 0.24}, "below_conduction_band_in_HSE06_eV": 0.73}, {"transition": "(-1/-2)", "above_valence_band_eV": {"HSE06": 0.86, "r2SCAN": 0.65, "r2SCAN_in_the_large_cell": 0.63}, "below_conduction_band_in_HSE06_eV": 0.24}, {"transition": "(-2/-3)", "above_valence_band_eV": {"HSE06": 1.04, "r2SCAN": 0.86, "r2SCAN_in_the_large_cell": 0.86}, "below_conduction_band_in_HSE06_eV": 0.06}], "levels_at_or_just_beyond_an_edge_in_HSE06": [{"transition": "(+2/+1)", "above_valence_band_eV": {"HSE06": -0.06, "r2SCAN": -0.26, "r2SCAN_in_the_large_cell": -0.21}, "below_conduction_band_in_HSE06_eV": 1.16}]}}, "states": [{"method": "HSE06, with r²SCAN's change to the finer mesh in its energy", "charge": 3, "stable_for_fermi_levels_eV": null, "net_spin_μB": 0, "structure": "One Sb lies on a 4-fold site of Si, with 4 Ge at 2.61 to 2.65 Å. A 4-fold site of Si is empty, 3.80 Å from the Sb.", "energy_eV": {"HSE06": -5212.351}, "of_which_Kumagai_Oba_correction_eV": 0.667}, {"method": "HSE06, with r²SCAN's change to the finer mesh in its energy", "charge": 2, "stable_for_fermi_levels_eV": null, "net_spin_μB": 1, "structure": "One Sb lies on a 4-fold site of Si, with 4 Ge at 2.61 to 2.70 Å. A 4-fold site of Si is empty, 3.71 Å from the Sb. Its largest moments, in μB, are 0.48 on Ge.", "energy_eV": {"HSE06": -5212.682}, "of_which_Kumagai_Oba_correction_eV": 0.288}, {"method": "HSE06, with r²SCAN's change to the finer mesh in its energy", "charge": 1, "stable_for_fermi_levels_eV": [0.0, 0.26], "net_spin_μB": 0, "structure": "One Sb lies 0.31 Å from a 4-fold site of Si, with 4 Ge at 2.62 to 2.76 Å. A 4-fold site of Si is empty, 3.62 Å from the Sb.", "energy_eV": {"HSE06": -5212.885}, "of_which_Kumagai_Oba_correction_eV": 0.068, "nearest_atoms": ["Sb 1.28 -1.28 0.04", "Ge -0.37 0.37 1.50", "Ge -0.13 2.47 -1.45", "Ge -2.47 0.13 -1.45", "Ge -2.48 2.48 1.43", "Ge -0.01 -2.93 -1.53", "Ge 2.93 0.01 -1.53", "Ge 2.90 -2.90 1.43"], "next_state_found": {"method": "HSE06, with r²SCAN's change to the finer mesh in its energy", "higher_by_eV": {"HSE06": 0.18}, "net_spin_μB": 2, "structure": "One Sb lies on a 4-fold site of Si, with 4 Ge at 2.61 to 2.70 Å. A 4-fold site of Si is empty, 3.78 Å from the Sb. Its largest moments, in μB, are 0.36 on Ge, 0.35 on Ge and 0.22 on Ge."}}, {"method": "HSE06, with r²SCAN's change to the finer mesh in its energy", "charge": 0, "stable_for_fermi_levels_eV": [0.26, 0.52], "net_spin_μB": 1, "structure": "One Sb lies 0.32 Å from a 4-fold site of Si, with 4 Ge at 2.62 to 2.79 Å. A 4-fold site of Si is empty, 3.60 Å from the Sb. Of the host's other atoms, these have drawn together: Ge–Ge from 3.92 to 2.84 Å. Its largest moments, in μB, are 0.40 on Ge.", "energy_eV": {"HSE06": -5212.622}, "of_which_Kumagai_Oba_correction_eV": 0, "nearest_atoms": ["Sb -1.27 -1.28 -0.03", "Ge 0.44 0.44 -1.42", "Ge 2.41 0.08 1.26", "Ge 2.42 2.47 -1.44", "Ge -0.04 2.58 1.38", "Ge -2.95 0.01 1.51", "Ge 0.02 -2.94 1.53", "Ge -2.90 -2.89 -1.42"], "next_state_found": {"method": "HSE06, with r²SCAN's change to the finer mesh in its energy", "higher_by_eV": {"HSE06": 0.02}, "net_spin_μB": 3, "structure": "One Sb lies on a 4-fold site of Si, with 4 Ge at 2.61 to 2.72 Å. A 4-fold site of Si is empty, 3.76 Å from the Sb. Its largest moments, in μB, are 0.42 on Ge, 0.42 on Ge, 0.37 on Ge and 0.21 on Ge."}}, {"method": "HSE06, with r²SCAN's change to the finer mesh in its energy", "charge": -1, "stable_for_fermi_levels_eV": [0.52, 0.77], "net_spin_μB": 2, "structure": "One Sb lies on a 4-fold site of Si, with 4 Ge at 2.61 to 2.69 Å. A 4-fold site of Si is empty, 3.75 Å from the Sb. Its largest moments, in μB, are 0.37 on Ge, 0.26 on Ge and 0.25 on Ge.", "energy_eV": {"HSE06": -5212.106}, "of_which_Kumagai_Oba_correction_eV": 0.095, "nearest_atoms": ["Sb 1.33 -1.33 0.05", "Ge -0.38 0.38 1.25", "Ge -0.15 2.55 -1.32", "Ge -2.55 0.14 -1.32", "Ge -2.60 2.60 1.27", "Ge 2.89 0.05 -1.53", "Ge -0.05 -2.89 -1.53", "Ge 2.91 -2.91 1.43"], "next_state_found": {"method": "HSE06, with r²SCAN's change to the finer mesh in its energy", "higher_by_eV": {"HSE06": 0.1}, "net_spin_μB": 0, "structure": "One Sb lies on a 4-fold site of Si, with 4 Ge at 2.61 to 2.74 Å. A 4-fold site of Si is empty, 3.79 Å from the Sb."}}, {"method": "HSE06, with r²SCAN's change to the finer mesh in its energy", "charge": -2, "stable_for_fermi_levels_eV": [0.77, 1.1], "net_spin_μB": 1, "structure": "One Sb lies on a 4-fold site of Si, with 4 Ge at 2.62 to 2.73 Å. A 4-fold site of Si is empty, 3.76 Å from the Sb. Its largest moments, in μB, are 0.27 on Ge and 0.13 on Ge.", "energy_eV": {"HSE06": -5211.332}, "of_which_Kumagai_Oba_correction_eV": 0.351, "nearest_atoms": ["Sb -1.33 1.33 0.07", "Ge 0.43 -0.48 1.12", "Ge 2.51 -0.19 -1.33", "Ge 2.51 -2.50 1.19", "Ge 0.12 -2.53 -1.35", "Ge -2.93 2.93 1.39", "Ge -2.89 -0.02 -1.54", "Ge 0.04 2.87 -1.55"]}], "search": {"charges_tried": [-3, -2, -1, 0, 1, 2, 3, 4, 5], "r2SCAN_relaxations_in_the_small_cell": 404, "r2SCAN_relaxations_in_the_main_cell": 103, "HSE06_relaxations": 28}, "host_crystal": {"lattice": "relaxed in r²SCAN", "primitive_cell_Å": ["2.7725 -2.7725 0.0000", "-2.7725 0.0000 -2.7724", "2.7725 2.7725 0.0000"], "atoms_Å": ["Ge 2.7725 2.7725 0.0000", "Si 1.3863 -1.3863 -1.3862"], "static_permittivity_in_r2SCAN_xx_yy_zz": [13.0, 13.0, 13.0], "supercells": {"small": {"atoms": 64, "nearest_image_Å": 11.1}, "main": {"atoms": 216, "nearest_image_Å": 16.6, "matrix": [[3, 6, 3], [3, 0, 3], [3, 0, -3]], "k_point": [0.23, -0.23, -0.25]}, "large": {"atoms": 512, "nearest_image_Å": 22.2}}}, "notes_on_the_results": {"notes_with_values_in_HSE06_unless_they_name_another_method": ["Sb_Si–v_Si(+1) is metastable: in r²SCAN the same atoms are 0.40 eV lower as another defect, which isn't counted and wasn't itself searched. There: One Ge lies 0.35 Å from a 4-fold site of Si, with 3 Ge at 2.45 to 2.52 Å. One Sb lies 0.43 Å from a 4-fold site of Si, with 4 Ge at 2.65 to 3.40 Å. A 4-fold site of Ge is empty, 2.08 Å from the Ge and 1.97 Å from the Sb. Those two atoms are 3.40 Å apart.", "Sb_Si–v_Si(0) is metastable: in r²SCAN the same atoms are 0.66 eV lower as another defect, which isn't counted and wasn't itself searched. There: One Ge lies on a 4-fold site of Si, with 4 Ge at 2.44 to 2.53 Å. One Sb lies 0.36 Å from a 4-fold site of Ge, with 3 Si at 2.59 to 2.60 Å. A 4-fold site of Si is empty, 3.72 Å from the Ge and 2.05 Å from the Sb. Those two atoms are 4.25 Å apart. Its largest moments, in μB, are 0.41 on Ge.", "Sb_Si–v_Si(0) has another spin within 0.1 eV, so its spin is undecided.", "Sb_Si–v_Si(-1) is metastable: in r²SCAN the same atoms are 0.65 eV lower as another defect, which isn't counted and wasn't itself searched. There: One Sb lies 0.45 Å from a 4-fold site of Ge, with 2 Si at 2.60 Å and 1 Ge at 2.65 Å. One Ge lies on a 4-fold site of Si, with 3 Ge at 2.44 Å and 1 Sb at 2.65 Å. A 4-fold site of Si is empty, 1.95 Å from the Sb and 3.95 Å from the Ge. Those two atoms are 2.65 Å apart. Its largest moments, in μB, are 0.30 on Ge, 0.29 on Ge and 0.28 on Ge.", "Sb_Si–v_Si(-1) is metastable: in HSE06 the same atoms are 0.39 eV lower as another defect, which isn't counted and wasn't itself searched. There: One Ge lies 0.43 Å from a 4-fold site of Si, with 3 Ge at 2.47 to 2.52 Å. One Sb lies 0.49 Å from a 4-fold site of Si, with 4 Ge at 2.65 to 3.27 Å and 2 Si at 3.36 Å. A 4-fold site of Ge is empty, 1.99 Å from the Ge and 1.92 Å from the Sb. Those two atoms are 3.27 Å apart. Its largest moments, in μB, are 0.37 on Si, 0.37 on Si and 0.17 on Ge.", "Sb_Si–v_Si(-1) has another spin within 0.1 eV, so its spin is undecided.", "Sb_Si–v_Si(-2) is metastable: in r²SCAN the same atoms are 0.60 eV lower as another defect, which isn't counted and wasn't itself searched. There: One Sb lies 0.45 Å from a 4-fold site of Ge, with 2 Si at 2.59 to 2.60 Å and 2 Ge at 2.65 to 3.25 Å. One Ge lies on a 4-fold site of Si, with 3 Ge at 2.43 to 2.45 Å and 1 Sb at 2.65 Å. A 4-fold site of Si is empty, 1.96 Å from the Sb and 3.93 Å from the Ge. Those two atoms are 2.65 Å apart. Its largest moments, in μB, are 0.22 on Ge and 0.19 on Ge.", "In HSE06, for Fermi levels from 0.80 to 1.10 eV, the atoms of Sb_Si–v_Si are lowest at the charge -3, by up to 0.73 eV, with an atom on or near another's site. That is taken as another defect and isn't counted, so the charges that are given as stable there are only metastable. There: One Ge lies on a 4-fold site of Si, with 3 Ge at 2.45 Å and 1 Sb at 2.69 Å. One Sb lies 0.67 Å from a 4-fold site of Ge, with 2 Si at 2.64 Å and 4 Ge at 2.69 to 3.13 Å. A 4-fold site of Si is empty, 3.87 Å from the Ge and 1.74 Å from the Sb. Those two atoms are 2.69 Å apart.", "No state of Sb_Si–v_Si(-3) was found, as each relaxation that ended had changed it into other defects or distorted the whole cell.", "v_Si(0) has another spin within 0.1 eV, so its spin is undecided.", "v_Si(-2) has another spin within 0.1 eV, so its spin is undecided."]}, "run_times": ["search of many r²SCAN relaxations, four at a time, in the small cell, 14 runs (63 to 64 atoms): 399 to 1,921 s each on 16 vCPUs (AMD EPYC).", "r²SCAN relaxation, in the main cell, 105 runs: 5 to 19 s each on one H100.", "HSE06 band edges, in the primitive cell (2 atoms): 12 s on 32 vCPUs (AMD EPYC).", "r²SCAN band edges, in the primitive cell, 2 runs (2 atoms): 7 to 19 s each on 32 vCPUs (AMD EPYC).", "HSE06 relaxation, in the main cell, 29 runs: 10 to 60 s each on one H100.", "r²SCAN single point, in the main cell on 2×2×2 k-points, 32 runs: 7 to 17 s each on one H100.", "r²SCAN single point, in the main cell, 15 runs: 4 to 6 s each on one H100.", "r²SCAN relaxation, in the large cell, 6 runs: 13 to 115 s each on one H100."]}